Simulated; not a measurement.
{"formula": "BaIrPd2In4", "space_group": "R-3m", "property": "orbital make-up of the electronic states", "method": {"name": "r²SCAN, with Löwdin's projections of the states", "program": "our DFT code", "known_error": "In our tests on 61 crystals, our DFT code and VASP agreed within 0.05 eV on a centre and 1 point on a share nine times in ten, but another choice of orbitals often changes a share by 10 to 60% of itself, and typically moves a centre by 0.1 eV, or by 0.3 for an early metal's d and 0.7 for a metal's p."}, "notes": ["Our DFT code projects the states on free atoms' orbitals, made orthogonal by Löwdin's method, and our own script averages over energy, so counts and shares are approximate.", "A shell's centre is the mean energy of the middle 80% of its filled states, over all its element's atoms, and its marks are the means around their 10% and 90% points. Its count includes its share of the bonds, so a formally empty shell has one too.", "Energies are from the Fermi level, and states are counted down to −12 eV, or −17 for Ba 5p, In 5s and In 5p. A shell may have gaps between its marks, so its centre is a mean and needn't be a level. Weight in a distant band can pull a mark far out, and the centre too.", "Densities of states are of both spins, and are converged to about 5%, except beside narrow peaks and in dips. Those at the Fermi level are averaged over about 0.1 eV, so beside a steep edge they take in its tail.", "The rest of the states lies in shells that aren't named, such as most elements' outer s, or in no orbital, as between the atoms. Most metals' empty p shells aren't projected on, so their neighbours' counts and shares take in part of that weight.", "The empty d shell of Ba is projected on for the shares, and not for the counts.", "The d shell of Ba is wide enough to take in part of the neighbours' states, so its weight at the Fermi level can be too high.", "These states are calculated without spin–orbit coupling, which would split Ba 5p, In 5p and Ir 5d."], "values": {"filled_shells": {"Ba 5p": {"electrons_per_atom": 5.9, "centre_eV": -13.88, "lower_mark_eV": -14.2, "upper_mark_eV": -13.7}, "Ir 5d": {"electrons_per_atom": 8.2, "centre_eV": -2.39, "lower_mark_eV": -4.7, "upper_mark_eV": -0.9}, "Pd 4d": {"electrons_per_atom": 9.4, "centre_eV": -3.07, "lower_mark_eV": -4.5, "upper_mark_eV": -1.8}, "In 5s": {"electrons_per_atom": 1.2, "centre_eV": -5.73, "lower_mark_eV": -8.5, "upper_mark_eV": -1.6}, "In 5p": {"electrons_per_atom": 2.2, "centre_eV": -3.03, "lower_mark_eV": -7.4, "upper_mark_eV": -0.5}}, "states_at_the_fermi_level_per_eV_per_atom": 0.42, "mean_states_per_eV_per_atom_in_ranges_from_the_fermi_level": {"−1.5 to 0 eV": 0.54, "−0.3 to 0 eV": 0.54, "0 to 0.3 eV": 0.33, "0 to 1.5 eV": 0.38}, "shares_at_the_fermi_level_percent": {"In 5p": 39, "Ir 5d": 17, "Pd 4d": 13, "Ba 5d": 13, "In 5s": 9, "the rest": 8}, "states_at_the_fermi_level_per_eV_per_atom_of_its_element": {"Ba 5d": 0.45, "Ir 5d": 0.58, "Pd 4d": 0.22, "In 5s": 0.071, "In 5p": 0.33}}, "structure": {"cell": {"a": 4.549, "c": 31.205}, "sites": [["Ba", "3a", 0, 0, 0], ["Ir", "3b", 0, 0, 0.5], ["Pd", "6c", 0, 0, 0.2264], ["In", "6c", 0, 0, 0.1359], ["In", "6c", 0, 0, 0.4095]], "relaxed_in": "r²SCAN", "starting_structure": "a calculated one from the Alexandria database"}, "ground_state": {"method": "r²SCAN", "program": "our DFT code", "energy_above_hull_meV_per_atom": 54, "magnetic_order": "none"}, "notes_on_the_results": {"notes": ["Within 1.5 eV of the Fermi level the density of states, per eV and atom and averaged over about 0.1 eV, is highest (0.66) at −1.30 eV. Within 1.5 eV of the Fermi level it is lowest (0.30) at +0.30 eV."]}, "run_times": {"this_property": ["Our DFT code, r²SCAN single point with density of states, 2 runs (8 atoms, 9×9×9 k-mesh, 17×17×17 k-mesh for the density of states): 34 to 37 s each on 16 vCPUs (AMD EPYC).", "Of these, the runs added for the analysis of the shells (methods run: r²SCAN) used 9.9 vCPU-minutes.", "Of these, the runs added for the analysis of the Fermi level (methods run: r²SCAN) used 9.1 vCPU-minutes.", "A calculation may also rest on runs that weren't added for it."]}}